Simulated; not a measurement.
{"series": "Al0.67Sc0.33N with 1 Ca on cation sites and 1 X on cation sites, in a cell of 48 formula units, stress-free", "what_changes": "the element X", "about": "These values are gathered from the members' own records, and the series may have further members that aren't given here. A pair of members is compared in the methods that have both. The methods disagree on it if two put it in opposite orders, each by more than any stated margin, and it's otherwise too close to tell if one is within that margin. Signs are counted likewise. A percentage is null where the mean size is within the margin. Agreement between methods doesn't show that they're right.", "quantities": [{"quantity": "the rock salt phase's energy over the wurtzite phase's, in meV per formula unit", "methods_and_checks": ["DFT, from structures that the learned potential PET-MAD proposed. Each semilocal functional has its own relaxations, and any other method is a single point on those of r²SCAN+rVV10. Rock salt's cations are always quasi-random. The nearest checks against measurements follow, for r²SCAN+rVV10. The dopant's share past which rock salt is lower than wurtzite, against where it first appears in films: 33% off on 4 values (mark 25%). This missed our marks. It's 49% against 35 to 40% in AlScN, 37% against 58% in ZnMgO, and 19% against 30% in AlCrN."], "members": [{"member": "Ti", "r²SCAN+rVV10": 102.8, "r²SCAN": 148.4, "PBEsol": 30.7, "LDA": 7.2, "HSE06": 112.9}, {"member": "Hf", "r²SCAN+rVV10": 107.3, "r²SCAN": 153.1, "PBEsol": 34.7, "LDA": 12.1, "HSE06": 117.5}, {"member": "Si", "r²SCAN+rVV10": 126.7, "r²SCAN": 172.1, "PBEsol": 51.2, "LDA": 28.2, "HSE06": 135.9}], "agreement": {"margin": 2.0, "all methods": {"on_each_member's_sign": {"agree": 3, "disagree": 0}, "on_each_pair's_order": {"agree": 3, "disagree": 0}}, "r²SCAN against r²SCAN+rVV10": {"on_each_member's_sign": {"agree": 3, "disagree": 0}, "on_each_pair's_order": {"agree": 3, "disagree": 0}, "mean_difference": 45.6, "mean_absolute_difference_as_percent_of_the_mean_size": 40.6, "mean_absolute_difference_in_changes_between_members_as_percent_of_their_mean_size": 1.7}, "PBEsol against r²SCAN+rVV10": {"on_each_member's_sign": {"agree": 3, "disagree": 0}, "on_each_pair's_order": {"agree": 3, "disagree": 0}, "mean_difference": -73.4, "mean_absolute_difference_as_percent_of_the_mean_size": 65.4, "mean_absolute_difference_in_changes_between_members_as_percent_of_their_mean_size": 14.2}, "LDA against r²SCAN+rVV10": {"on_each_member's_sign": {"agree": 3, "disagree": 0}, "on_each_pair's_order": {"agree": 3, "disagree": 0}, "mean_difference": -96.4, "mean_absolute_difference_as_percent_of_the_mean_size": 85.9, "mean_absolute_difference_in_changes_between_members_as_percent_of_their_mean_size": 13.8}, "HSE06 against r²SCAN+rVV10": {"on_each_member's_sign": {"agree": 3, "disagree": 0}, "on_each_pair's_order": {"agree": 3, "disagree": 0}, "mean_difference": 9.83, "mean_absolute_difference_as_percent_of_the_mean_size": 8.8, "mean_absolute_difference_in_changes_between_members_as_percent_of_their_mean_size": 4.2}}}, {"quantity": "the wurtzite phase's gap, in eV", "methods_and_checks": ["DFT, from structures that the learned potential PET-MAD proposed. Each semilocal functional has its own relaxations, and any other method is a single point on those of r²SCAN+rVV10. The gap counts a defect's level. The nearest checks against measurements follow. The HSE06 gap, against AlScN, AlBN, AlYN and ZnMgO films: 12% off on 13 values (mark 10%); the changes are 39% off; 7 of 8 go the right way. This missed our marks."], "members": [{"member": "Ti", "r²SCAN+rVV10": 3.3, "r²SCAN": 3.31, "PBEsol": 2.94, "LDA": 2.91, "HSE06": 4.28}, {"member": "Hf", "r²SCAN+rVV10": 3.75, "r²SCAN": 3.78, "PBEsol": 3.3, "LDA": 3.24, "HSE06": 4.64}, {"member": "Si", "r²SCAN+rVV10": 3.78, "r²SCAN": 3.8, "PBEsol": 3.33, "LDA": 3.3, "HSE06": 4.68}], "agreement": {"margin": 0.03, "all methods": {"on_each_member's_sign": {"agree": 3, "disagree": 0}, "on_each_pair's_order": {"agree": 2, "disagree": 0, "too_close_to_tell": 1}}, "r²SCAN against r²SCAN+rVV10": {"on_each_member's_sign": {"agree": 3, "disagree": 0}, "on_each_pair's_order": {"agree": 2, "disagree": 0, "too_close_to_tell": 1}, "mean_difference": 0.02, "mean_absolute_difference_as_percent_of_the_mean_size": 0.6, "mean_absolute_difference_in_changes_between_members_as_percent_of_their_mean_size": 4.2}, "PBEsol against r²SCAN+rVV10": {"on_each_member's_sign": {"agree": 3, "disagree": 0}, "on_each_pair's_order": {"agree": 2, "disagree": 0, "too_close_to_tell": 1}, "mean_difference": -0.42, "mean_absolute_difference_as_percent_of_the_mean_size": 11.6, "mean_absolute_difference_in_changes_between_members_as_percent_of_their_mean_size": 18.8}, "LDA against r²SCAN+rVV10": {"on_each_member's_sign": {"agree": 3, "disagree": 0}, "on_each_pair's_order": {"agree": 2, "disagree": 0, "too_close_to_tell": 1}, "mean_difference": -0.46, "mean_absolute_difference_as_percent_of_the_mean_size": 12.7, "mean_absolute_difference_in_changes_between_members_as_percent_of_their_mean_size": 25.0}, "HSE06 against r²SCAN+rVV10": {"on_each_member's_sign": {"agree": 3, "disagree": 0}, "on_each_pair's_order": {"agree": 2, "disagree": 0, "too_close_to_tell": 1}, "mean_difference": 0.923, "mean_absolute_difference_as_percent_of_the_mean_size": 25.6, "mean_absolute_difference_in_changes_between_members_as_percent_of_their_mean_size": 18.8}}}, {"quantity": "the barrier to uniform reversal by the layered hexagonal structure, in meV per formula unit", "methods_and_checks": ["DFT, from structures that the learned potential PET-MAD proposed. Each semilocal functional has its own relaxations, and any other method is a single point on those of r²SCAN+rVV10. A barrier is its top over the starting state, so it leaves out the larger climb from any lower structure on the way. Barriers have no measured values. The nearest checks against measurements follow, for r²SCAN+rVV10. The steepest slope of a uniform reversal's energy against its polarisation, in stress-free cells, against alloy films' coercive fields: 4.0 times as large on 9 values (mark 50%). This missed our marks. In clamped AlScN it's 6 times. Films switch by nuclei and moving walls. That slope's relative changes, against those of coercive fields: the changes are 39% off; 12 of 14 go the right way. This met our marks."], "members": [{"member": "Ti", "r²SCAN+rVV10": 76.1, "r²SCAN": 85.1, "PBEsol": 50.0, "LDA": 43.4, "HSE06": 75.4}, {"member": "Hf", "r²SCAN": 85.5, "PBEsol": 49.1, "LDA": 42.4, "HSE06": 75.4}, {"member": "Si", "r²SCAN+rVV10": 92.3, "r²SCAN": 101.5, "PBEsol": 63.9, "LDA": 57.5, "HSE06": 91.5}]}, {"quantity": "the barrier on the lowest free path found, in meV per formula unit", "methods_and_checks": ["DFT, from structures that the learned potential PET-MAD proposed. Each semilocal functional has its own relaxations, and any other method is a single point on those of r²SCAN+rVV10. A barrier is its top over the starting state, so it leaves out the larger climb from any lower structure on the way. On a free path the rows of atoms needn't reverse in step, so its barrier depends on the cell's size. The main method is r²SCAN+rVV10. The other methods have only the saddle that is highest in the main one. Barriers have no measured values. The nearest checks against measurements follow, for r²SCAN+rVV10. The steepest slope of a uniform reversal's energy against its polarisation, in stress-free cells, against alloy films' coercive fields: 4.0 times as large on 9 values (mark 50%). This missed our marks. In clamped AlScN it's 6 times. Films switch by nuclei and moving walls. That slope's relative changes, against those of coercive fields: the changes are 39% off; 12 of 14 go the right way. This met our marks."], "members": [{"member": "Ti", "note": "Its own record lists a doubt. In PBEsol and LDA no saddle was found near the free path's top, so it has no value there.", "r²SCAN+rVV10": 65.8, "r²SCAN": 76.2, "HSE06": 64.9}, {"member": "Hf", "note": "Its rows are in step at its top. Its own record lists a doubt. In LDA no saddle was found near the free path's top, so it has no value there.", "r²SCAN+rVV10": 69.0, "r²SCAN": 79.1, "PBEsol": 40.3, "HSE06": 68.0}, {"member": "Si", "r²SCAN+rVV10": 69.8, "r²SCAN": 67.2, "PBEsol": 57.6, "LDA": 58.8, "HSE06": 67.6}], "agreement": {"margin": 2.0, "all methods": {"on_each_member's_sign": {"agree": 3, "disagree": 0}, "on_each_pair's_order": {"agree": 1, "disagree": 2}}, "r²SCAN against r²SCAN+rVV10": {"on_each_member's_sign": {"agree": 3, "disagree": 0}, "on_each_pair's_order": {"agree": 1, "disagree": 1, "too_close_to_tell": 1}, "mean_difference": 5.97, "mean_absolute_difference_as_percent_of_the_mean_size": 11.3, "mean_absolute_difference_in_changes_between_members_as_percent_of_their_mean_size": 325.0}, "HSE06 against r²SCAN+rVV10": {"on_each_member's_sign": {"agree": 3, "disagree": 0}, "on_each_pair's_order": {"agree": 2, "disagree": 0, "too_close_to_tell": 1}, "mean_difference": -1.37, "mean_absolute_difference_as_percent_of_the_mean_size": 2.0, "mean_absolute_difference_in_changes_between_members_as_percent_of_their_mean_size": 32.5}, "PBEsol against r²SCAN+rVV10": {"on_each_member's_sign": {"agree": 2, "disagree": 0}, "on_each_pair's_order": {"agree": 0, "disagree": 0, "too_close_to_tell": 1}, "mean_difference": -20.4, "mean_absolute_difference_as_percent_of_the_mean_size": 29.5, "mean_absolute_difference_in_changes_between_members_as_percent_of_their_mean_size": null}}}, {"quantity": "the polarisation that reverses by the layered hexagonal structure, in μC/cm²", "methods_and_checks": ["DFT, from structures that the learned potential PET-MAD proposed. Each semilocal functional has its own relaxations, and any other method is a single point on those of r²SCAN+rVV10. The nearest checks against measurements follow, for r²SCAN+rVV10. The polarisation, against the remanent one of AlScN, AlBN, AlYN, AlGdN, GaScN and ZnMgO films: 7% off on 15 values (mark 10%); the changes are 37% off; 6 of 6 go the right way. This met our marks."], "members": [{"member": "Ti", "r²SCAN+rVV10": 107.8, "r²SCAN": 108.8, "PBEsol": 105.6, "LDA": 105.3}, {"member": "Hf", "r²SCAN+rVV10": 106.6, "r²SCAN": 107.6, "PBEsol": 104.3, "LDA": 104.0}, {"member": "Si", "r²SCAN+rVV10": 110.4, "r²SCAN": 111.1, "PBEsol": 108.6, "LDA": 108.9}], "agreement": {"margin": 0.3, "all methods": {"on_each_member's_sign": {"agree": 3, "disagree": 0}, "on_each_pair's_order": {"agree": 3, "disagree": 0}}, "r²SCAN against r²SCAN+rVV10": {"on_each_member's_sign": {"agree": 3, "disagree": 0}, "on_each_pair's_order": {"agree": 3, "disagree": 0}, "mean_difference": 0.9, "mean_absolute_difference_as_percent_of_the_mean_size": 0.8, "mean_absolute_difference_in_changes_between_members_as_percent_of_their_mean_size": 7.9}, "PBEsol against r²SCAN+rVV10": {"on_each_member's_sign": {"agree": 3, "disagree": 0}, "on_each_pair's_order": {"agree": 3, "disagree": 0}, "mean_difference": -2.1, "mean_absolute_difference_as_percent_of_the_mean_size": 1.9, "mean_absolute_difference_in_changes_between_members_as_percent_of_their_mean_size": 13.2}, "LDA against r²SCAN+rVV10": {"on_each_member's_sign": {"agree": 3, "disagree": 0}, "on_each_pair's_order": {"agree": 3, "disagree": 0}, "mean_difference": -2.2, "mean_absolute_difference_as_percent_of_the_mean_size": 2.0, "mean_absolute_difference_in_changes_between_members_as_percent_of_their_mean_size": 28.9}}}]}